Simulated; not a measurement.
{"formula": "YS", "space_group": "Fm-3m", "property": "a first look at the mean thermal expansion and, from orthorhombic up, each axis's", "method": {"name": "quasi-harmonic phonons in a learned potential, starting from the crystal as relaxed in r²SCAN", "program": "the learned potential PET-OMat", "settings": {"potential": "PET-OMat"}, "run_in": "PET-OMat", "by_quantity": ["bulk modulus: PET-OMat, Reuss's bound at 300 K, on a structure that the potential relaxed and DFT didn't", "Grüneisen parameter, linear thermal expansion: PET-OMat, quasi-harmonic to first order, on a structure that the potential relaxed and DFT didn't, at 300 K", "heat capacity: PET-OMat, quasi-harmonic to first order, at constant pressure, on a structure that the potential relaxed and DFT didn't, at 300 K", "mean linear thermal expansion: PET-OMat, quasi-harmonic to first order, on a structure that the potential relaxed and DFT didn't"], "in_general": "The potential, not DFT, relaxes the crystal, whose phonons are calculated with it pulled and pushed. Grüneisen's relation gives the expansion, at the volume of 0 K. A potential's phonons can change erratically with strain. Which axis expands most is often wrong. The potential gives the forces and stresses. Our own scripts relax the crystal and take its compliance and force constants by finite differences, phonopy interpolates those, and the scripts sum over the modes.", "caveats": ["This first-order formula was chosen here over the full quasi-harmonic one because it matched measured expansions better, and this crystal may have been among those compared."]}, "notes": ["Thermal expansion, quasi-harmonic to first order, in the learned potential PET-OMat, which learned PBE. The potential itself relaxed the crystal, to 21.09 Å³ per atom, and every value here is for that structure, which DFT didn't relax. The phonons are on a dense mesh, with the crystal pulled and pushed a little. It leaves out electrons, spins, defects, melting and other changes of phase, and any anharmonicity beyond the modes' shift with strain."], "values": {"mean_linear_thermal_expansion_at_300_K_by_a_learned_potential_in_10⁻⁶/K": 14.3, "mean_linear_thermal_expansion_from_300_to_1000_K_by_a_learned_potential_in_10⁻⁶/K": 15.1, "mean_Grüneisen_parameter_at_300_K_by_a_learned_potential": 2.1, "thermal_pressure_coefficient_at_300_K_by_a_learned_potential_in_MPa/K": 3.8, "Reuss_bulk_modulus_at_300_K_by_a_learned_potential_in_GPa": "85.2 (and 90.5 at 0 K without vibrations)", "heat_capacity_at_constant_pressure_at_300_K_by_a_learned_potential_in_J/(K·mol_of_atoms)": 23.7, "thermal_expansion_along_a_at_300_K_by_a_learned_potential_in_10⁻⁶/K": 14.3, "thermal_expansion_along_b_at_300_K_by_a_learned_potential_in_10⁻⁶/K": 14.3, "thermal_expansion_along_c_at_300_K_by_a_learned_potential_in_10⁻⁶/K": 14.3}, "structure": {"cell": {"a": 5.526}, "sites": [["Y", "4a", 0, 0, 0], ["S", "4b", 0.5, 0.5, 0.5]], "relaxed_in": "r²SCAN", "starting_structure": "a measured one from the Crystallography Open Database"}, "notes_on_the_results": {"notes": ["At 300 K the mean linear coefficient is 14.3 × 10⁻⁶/K. The mean coefficient is 9.3 at 100 K, 13.2 at 200 K, 14.8 at 400 K, 15.0 at 500 K, 15.2 at 700 K and 15.3 at 1000 K, and averages 15.1 from 300 to 1000 K. The modes and the stiffness are kept as at 0 K, so a real crystal's coefficient usually rises further when hot.", "At 300 K the coefficient is the mean Grüneisen parameter, 2.10, times the heat capacity, 1.81 J/(K cm³), over three times the bulk modulus, 88.4 GPa by Reuss's bound, all at the volume that zero-point motion gives at 0 K. The first two multiply to the thermal pressure coefficient, by which the pressure rises at fixed volume: 3.80 MPa/K.", "The lower half of the modes, at 97 cm⁻¹ on average and with 89% of their kinetic energy on Y, have a Grüneisen parameter of 2.25, and add 8.1 × 10⁻⁶/K to the mean coefficient. For the upper half (271 cm⁻¹, 89% on S) those are 1.94 and 6.2.", "Zero-point motion changes the static crystal's volume by +0.59%, and warming to 300 K by a further +0.90%. That takes the bulk modulus from the static crystal's 90.5 GPa to 85.2. The heat capacity at 300 K is 23.1 J/(K·mol of atoms) at constant volume, and 23.7 at constant pressure."]}, "run_times": {"this_calculation": ["The learned potential PET-OMat, relaxation (2 atoms): 7 s on 4 vCPUs (AMD EPYC).", "The learned potential PET-OMat, relaxation, and quasi-harmonic phonons in supercells (2-atom unit cell): 24 s on 4 vCPUs (AMD EPYC).", "Together these used 2.1 vCPU-minutes."]}}